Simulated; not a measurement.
{"formula": "NaLi2Ru6O12", "space_group": "P-6", "property": "orbital make-up of the electronic states", "method": {"name": "r²SCAN, with Löwdin's projections of the states", "program": "our DFT code", "known_error": "In our tests on 61 crystals, our DFT code and VASP agreed within 0.05 eV on a centre and 1 point on a share nine times in ten, but another choice of orbitals often changes a share by 10 to 60% of itself, and typically moves a centre by 0.1 eV, or by 0.3 for an early metal's d and 0.7 for a metal's p."}, "notes": ["Our DFT code projects the states on free atoms' orbitals, made orthogonal by Löwdin's method, and our own script averages over energy, so counts and shares are approximate.", "A shell's centre is the mean energy of the middle 80% of its filled states, over all its element's atoms, and its marks are the means around their 10% and 90% points. Its count includes its share of the bonds, so a formally empty shell has one too.", "What a shell has below the lowest energy that is counted, as in the 2s bands of N, O and F, is left out, so its count can be short.", "Energies are from the Fermi level, and states are counted down to −12 eV. A shell may have gaps between its marks, so its centre is a mean and needn't be a level. Weight in a distant band can pull a mark far out, and the centre too.", "Densities of states are of both spins, and are converged to about 5%, except beside narrow peaks and in dips. Those at the Fermi level are averaged over about 0.1 eV, so beside a steep edge they take in its tail.", "The rest of the states lies in shells that aren't named, such as most elements' outer s, or in no orbital, as between the atoms. Most metals' empty p shells aren't projected on, so their neighbours' counts and shares take in part of that weight.", "The remaining notes are on the crystal's structure and ground state.", "Without a U, r²SCAN can turn an insulating oxide or halide with moments into a metal.", "r²SCAN can give a metal moments that are too large, or that the real one lacks, and can choose the wrong order."], "caution": "The crystal's structure or ground state is in some doubt; see the notes after the results.", "values": {"filled_shells": {"Ru 4d": {"electrons_per_atom": 6.2, "centre_eV": -3.25, "lower_mark_eV": -7.4, "upper_mark_eV": -0.4}, "O 2p": {"electrons_per_atom": 4.9, "centre_eV": -5.13, "lower_mark_eV": -7.5, "upper_mark_eV": -2.1}}, "states_at_the_fermi_level_per_eV_per_atom": 0.32, "mean_states_per_eV_per_atom_in_ranges_from_the_fermi_level": {"−1.5 to 0 eV": 0.63, "−0.3 to 0 eV": 0.61, "0 to 0.3 eV": 0.32, "0 to 1.5 eV": 0.29}, "shares_at_the_fermi_level_percent": {"Ru 4d": 70, "O 2p": 27, "the rest": 2}, "states_at_the_fermi_level_per_eV_per_atom_of_its_element": {"Ru 4d": 0.78, "O 2p": 0.15}}, "structure": {"cell": {"a": 9.425, "c": 2.743}, "sites": [["Na", "1a", 0, 0, 0], ["Li", "1c", "1/3", "2/3", 0], ["Li", "1f", "2/3", "1/3", 0.5], ["Ru", "3j", 0.0151, 0.3535, 0], ["Ru", "3k", 0.3608, 0.346, 0.5], ["O", "3j", 0.1112, 0.8061, 0], ["O", "3j", 0.5463, 0.4122, 0], ["O", "3k", 0.1323, 0.5382, 0.5], ["O", "3k", 0.2804, 0.103, 0.5]], "relaxed_in": "r²SCAN", "starting_structure": "a calculated one from the Materials Project"}, "ground_state": {"method": "r²SCAN", "program": "our DFT code", "energy_above_hull_meV_per_atom": 46, "magnetic_order": "ferrimagnetic"}, "notes_on_the_results": {"notes": ["Within 1.5 eV of the Fermi level the density of states, per eV and atom and averaged over about 0.1 eV, is highest (0.91) at −0.30 eV. It stays above half of that from −0.93 to −0.12 eV. Unaveraged, it is under 0.002, as in a gap or a very light band, from about +1.28 to +1.53 eV.", "The remaining notes are on the crystal's structure and ground state.", "The crystal's relaxation moved far from the starting structure.", "The crystal's relaxation began in space group P-3 with 21 atoms in the primitive cell, and didn't keep that symmetry.", "Another structure of this formula, one from the Materials Project in space group P-1, lies 33 meV per atom below the crystal.", "The ground state leaves out spin–orbit coupling, which is strong on Ru, and can change or remove the moments, and with them the order and any gap."]}, "run_times": {"this_property": ["Our DFT code, r²SCAN single point with density of states (21 atoms, 325 k-points, 1,536-point k-mesh for the density of states, spin-polarised): 9.8 min on 16 vCPUs (AMD EPYC)."]}}